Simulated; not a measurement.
{"formula": "HfS3", "space_group": "Cmcm", "property": "band gap", "method": {"name": "HSE06, without phonons or spin–orbit coupling, but for the values that name the coupling", "program": "dft", "known_error": "In our tests on 150 semiconductors to which it gave 1 to 4 eV, HSE06 missed the measured gap by 0.3 eV on average, and was up to about 1 eV too narrow in ionic ones."}, "notes": ["The change that spin–orbit coupling makes to the gap is from HSE06 made self-consistent with it.", "Coordinates of k are in the reciprocal axes of the conventional cell."], "caution": "The crystal's structure or ground state is in some doubt; see the notes after the results.", "values": {"band_gap_eV": 1.79, "gap_type": "direct", "valence_top_at": "zone-boundary point k = (0, 1, 0)", "conduction_bottom_at": "zone-boundary point k = (0, 1, 0)", "least_direct_gap_eV": 1.79, "band_gap_with_spin_orbit_eV": 1.79, "least_direct_gap_with_spin_orbit_eV": 1.79}, "measured": ["Measured on HfS3 (monoclinic P2_1/m, P21/m): band gap 2.45 eV (single crystal, UV-VIS absorption).", "Measured on HfS3 (ZrSe3 type, P21/m): optical gap 2.8 eV (optical absorption).", "Measured on HfS3 (monoclinic ZrSe3-type, P21/m): smallest direct gap 2.3 eV (nanostructure, UV-vis-NIR absorption)."], "structure": {"cell": {"a": 5.1, "b": 18.193, "c": 3.596}, "sites": [["Hf", "4c", 0, 0.1742, 0.25], ["S", "4c", 0, 0.7239, 0.25], ["S", "8g", 0.2042, 0.9111, 0.25]], "relaxed_in": "r²SCAN+rVV10", "starting_structure": "a calculated one from the Alexandria database"}, "ground_state": {"method": "r²SCAN+rVV10", "program": "dft", "energy_above_hull_meV_per_atom": 8, "band_gap_eV": 1.23, "band_gap_with_spin_orbit_eV": 1.23, "magnetic_order": "none"}, "notes_on_the_results": {"notes": ["The remaining notes are on the crystal's structure and ground state.", "The crystal lies 8 meV per atom above another structure of this formula, one from the Materials Project in space group P2_1/m."]}, "run_times": {"this_property": ["HSE06 single point with band energies (8 atoms, 96 k-points, bands at 1 k-point): 26 s on 16 vCPUs (AMD EPYC).", "HSE06 single point (8 atoms, 32 k-points): 11 s on 16 vCPUs (AMD EPYC).", "HSE06+SOC single point (8 atoms, 32 k-points): 50 s on 16 vCPUs (AMD EPYC).", "Together these used 23 vCPU-minutes."]}}